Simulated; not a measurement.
{"formula": "BaRuIrGe2", "space_group": "I-4m2", "property": "electron–phonon coupling and superconductivity", "method": {"name": "Harmonic phonons and their coupling to the electrons by linear response in PBEsol, with spin–orbit coupling, and then the isotropic Eliashberg equations, with an assumed μ* of 0.13, the conventional value (arXiv:cond-mat/9604124), which we take at the phonons' root mean square energy", "program": "dft", "known_error": "In our tests on 11 heavy superconductors it gave 0.4 to 3.4 times the measured transition temperatures, and typically 0.8 times."}, "notes": ["The mesh of phonons stands for a supercell 12 Å wide. The electrons' smearing of 0.4 eV, with which the phonons were calculated, can hide a weak charge-density wave. For the sums over the Fermi surface, the phonons and their coupling were interpolated onto a much denser mesh.", "A transition temperature of zero means that none was found down to 0.1 K.", "It's in PBEsol since we don't run r²SCAN's linear response with spin–orbit coupling."], "caution": "Some of these results are doubtful; see the notes after them.", "values": {"electron_phonon_coupling_lambda": 0.24, "lambda_by_the_element_that_moves": {"Ba": 0.05, "Ru": 0.04, "Ir": 0.06, "Ge": 0.09}, "three_lowest_branches_share_of_lambda_percent": 43, "most_strongly_coupled_share_of_the_zone_that_gives_half_of_lambda_percent": 42, "superconducting_temperature_K": 0.0, "superconducting_temperature_at_other_mu_star_K": {"0.10": 0, "0.16": 0}, "superconducting_temperature_anisotropic_K": 0.0, "sommerfeld_coefficient_with_phonon_enhancement_mJ_per_K2_per_mol_of_formula_units": 5.5, "states_of_both_spins_at_fermi_level_per_eV_per_atom": 0.38, "plasma_energy_eV": 3.5, "root_mean_square_fermi_speed_1e6_m_per_s": 0.5, "coupling_weighted_logarithmic_mean_phonon_energy_meV": 13, "coupling_weighted_root_mean_square_phonon_energy_meV": 18, "lambda_times_mean_square_phonon_energy_meV2": 76, "phonon_energy_below_which_half_of_lambda_lies_meV": 12, "highest_phonon_energy_meV": 34}, "structure": {"cell": {"a": 4.291, "c": 11.427}, "sites": [["Ba", "2a", 0, 0, 0], ["Ru", "2c", 0, 0.5, 0.25], ["Ir", "2d", 0, 0.5, 0.75], ["Ge", "4e", 0, 0, 0.3512]], "relaxed_in": "r²SCAN", "starting_structure": "a calculated one from the Alexandria database"}, "ground_state": {"method": "r²SCAN", "program": "dft", "energy_above_hull_meV_per_atom": 0, "magnetic_order": "none"}, "notes_on_the_results": {"notes": ["The values aren't for the structure given, but for the one to which it relaxes again in PBEsol without spin–orbit coupling, where its volume is 4.3% smaller and its cell's proportions change by 2%.", "With an eighth of the points on the mesh for the Fermi surface, λ comes out within 1%. The full mesh's density of states is within 3% of the converged one. The phonons' own mesh wasn't refined. At q = (0.5, 0, 0.5) in the reciprocal axes of the cell that is given, where a distortion would double the primitive cell, the phonons are merely interpolated, so an instability there could be missed."]}, "run_times": {"this_property": ["PBEsol single point, 2 runs (5 atoms): 4 s (100 k-points) and 12 s (864 k-points) on 4 vCPUs (Intel Xeon).", "PBEsol relaxation (5 atoms, 400 k-points, 6 steps): 13 s on 4 vCPUs (Intel Xeon).", "PBEsol+SOC DFPT electron–phonon coupling with its ground state, Boltzmann resistivity and Eliashberg equations (5 atoms, 432 k-points, 16-point q-mesh, 8,192-point fine k- and q-mesh): 1.8 h on 60 vCPUs (Intel Xeon).", "Together these used 109 vCPU-hours."]}}